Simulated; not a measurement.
{"material": "amorphous Zr₂Al₂O₇", "defect": "Ge in place of Al", "method": "These results are calculated by density functional theory, in the hybrid HSE06 unless a key names another functional. The film is modelled by 6 periodic cells, with no surface, which were chosen from 8 for a low energy and a wide gap. First the learned potential PET-MAD-S 1.6 quenched them from the melt at about 60 K/ps, with springs to keep hot anions from pairing. r²SCAN then aged each by keeping whichever of over 100 local disturbances lowered it, and r²SCAN+rVV10 relaxed it to zero stress. Plain r²SCAN then relaxed its atoms once more. Each site is a random Al atom of a cell. The film only relaxes about the defect, and isn't melted or annealed with it, so an impurity that was there during growth may be bonded otherwise. Our plane-wave PAW DFT code relaxed each charge at fixed volume and spin, first in r²SCAN (500 eV) from distorted starts and from the neighbouring charges' structures, and then in HSE06 (450 eV) from the best of those, at Γ. Spin–orbit coupling and zero-point motion are left out. Charged cells have Kumagai and Oba's correction, and vertical levels that of Gake et al., both in our own code, with the film's dielectric constants from perturbation theory in r²SCAN, at Γ in one to three of its cells.", "known_error": "In our tests, mostly on vacancies, H and main-group guests in oxides and nitrides, a site's thermodynamic level in HSE06 moved by 0.05 eV in VASP at the same structures (root mean square), by 0.2 in a cell four times as large, and by 0.2 with 60% more starts, which moved a mean of six sites by 0.1. Most hardly moved, and a few by 1 eV or more. Those starts moved HSE06's vertical levels by 0.4 eV, and formation energies in both HSE06 and r²SCAN by 0.2, apart from two sites in Si₃N₄. Where we compared them, HSE06's gaps of such cells lay from about 1.5 eV under measured ones (SiO₂ and AlN) to about 1 over (Nb₂O₅), so whether a level near an edge is in a real film's gap isn't settled.", "check_against_measurements": "In HSE06, eleven vertical levels in amorphous oxides were 0.9 eV from measured absorption, photoemission and detrapping energies (root mean square), which misses our bar of 0.6, though an absorption also has the attraction that these leave out. The error in a change was 1.2 eV, against 2.1 for predicting none. HSE06's thermodynamic levels in two silicate glasses failed against redox potentials in melts: under 80% of pairs were in order, and changes were worse than predicting none. A melt compensates each charge and these cells don't, and the errors follow the defect's charge, by about 1 eV for each unit.", "definitions": "A level is the Fermi level at which two relaxed charges are equal in energy, whatever barrier lies between them. A vertical level keeps the atoms of its first charge, and has no attraction between electron and hole. Each method's edges are its own highest filled and lowest empty levels of the same cell with nothing added. They can be tail states, and they and the film's own traps can lie on the miscoordinated atoms that a fast quench leaves. U is the level at which a charge gains an electron less that at which it loses one. It is given only at sites where every carrier is on or beside the defect, and the spin on the Ge changes in both steps with no bond between anions made or broken, so its mean needn't be the difference of the mean levels. A carrier counts as spread if under about half of it lies in a sphere of 15 atoms' volume. So small a cell can't hold a shallow, hydrogen-like state. A state with no unpaired electron is spin-restricted. Each method has its own state of each charge, which is the lowest that it found, except that one with a spread carrier has to be 0.7 eV lower to count, and one with a carrier trapped elsewhere 0.5 eV. Charges that weren't tried can be lower, as the film itself can trap further carriers. A bond is any contact within 0.45 Å of the covalent radii's sum that no third atom bridges at over 80°. Formation energies have the Fermi level at the method's own valence edge, and exchange atoms with Ge and fcc Al. They leave out what the glass itself gained, where undoing the defect shows a gain. If the Ge held all the change, its formal valence would be the charge plus 3. An atom's spin or share is that in its Voronoi cell.", "charges_tried": ["+1", "0", "−1"], "site": "5 of 6", "place_angstrom": [4.09, 6.06, 8.89], "bonds_of_the_Al_that_was_there_in_r2scan": "O at 1.78, O at 1.80, O at 1.82, O at 1.85, O at 2.00 Å", "the_host_cells_atoms_by_number_of_bonds_in_r2scan": {"Al": {"4": 6, "5": 8, "6": 6}, "O": {"2": 1, "3": 45, "4": 22, "5": 2}, "Zr": {"5": 1, "6": 5, "7": 12, "8": 2}}, "structure_before_relaxing_made_from_the_r2scan_host": {"lattice_angstrom": [[10.869, -0.009, 0.049], [-0.009, 10.993, -0.006], [0.049, -0.006, 10.431]], "positions_angstrom": {"Al1": [4.54, 2.2, 2.85], "Al2": [7.23, 6.58, 1.4], "Al3": [8.77, 4.85, 7.53], "Al4": [7.01, 7.08, 8.87], "Al5": [2.07, 6.8, 0.19], "Al6": [7.71, 7.57, 6.02], "Al7": [2.4, 2.73, 5.15], "Al8": [10.61, 6.17, 1.85], "Al9": [3.78, 3.19, 8.09], "Al10": [0.81, 1.35, 6.95], "Al11": [2.2, 9.69, 9.17], "Al12": [6.32, 4.21, 2.94], "Al13": [1.89, 7.08, 7.37], "Al14": [0.9, 4.27, 7.18], "Al15": [6.48, 4.08, 9.86], "Al16": [10.73, 0.27, 9.33], "Al17": [2.63, 1.6, 0.32], "Al18": [9.0, 5.16, 4.29], "Al19": [6.86, 0.26, 3.56], "O20": [10.3, 10.08, 3.22], "O21": [1.22, 5.75, 6.29], "O22": [7.69, 0.36, 1.95], "O23": [5.91, 7.18, 5.48], "O24": [10.47, 1.78, 8.33], "O25": [1.42, 1.98, 3.73], "O26": [4.53, 3.98, 2.56], "O27": [4.63, 10.39, 7.67], "O28": [9.18, 8.86, 5.87], "O29": [0.25, 7.78, 7.9], "O30": [10.21, 2.39, 2.43], "O31": [8.55, 1.32, 4.14], "O32": [1.42, 8.1, 5.55], "O33": [4.32, 8.1, 2.23], "O34": [5.29, 10.44, 3.0], "O35": [7.63, 3.9, 8.44], "O36": [5.32, 7.36, 8.68], "O37": [1.88, 6.07, 2.02], "O38": [0.51, 9.73, 10.02], "O39": [10.82, 4.63, 1.04], "O40": [3.54, 6.63, 4.18], "O41": [6.42, 0.64, 5.35], "O42": [9.19, 2.91, 10.43], "O43": [3.74, 6.48, 6.97], "O44": [0.26, 7.19, 0.34], "O45": [8.87, 6.48, 2.0], "O46": [2.47, 8.55, 0.35], "O47": [7.41, 9.53, 4.18], "O48": [6.85, 8.86, 7.02], "O49": [2.08, 10.28, 2.38], "O50": [0.95, 1.31, 10.34], "O51": [6.52, 2.17, 9.91], "O52": [3.2, 10.86, 10.04], "O53": [3.78, 2.18, 9.52], "O54": [10.35, 4.6, 8.26], "O55": [3.42, 3.81, 6.41], "O56": [3.84, 1.22, 1.6], "O57": [3.95, 1.98, 4.45], "O58": [6.32, 2.14, 3.16], "O59": [8.75, 4.31, 5.85], "O60": [2.49, 1.23, 6.31], "O61": [0.74, 2.95, 6.05], "O62": [5.01, 1.94, 7.36], "O63": [8.09, 3.92, 3.42], "O64": [10.67, 5.2, 3.64], "O65": [2.02, 3.2, 0.94], "O66": [2.32, 4.39, 4.16], "O67": [6.96, 5.92, 10.2], "O68": [0.12, 7.64, 2.97], "O69": [9.61, 9.98, 8.11], "O70": [7.2, 0.06, 8.56], "O71": [9.12, 0.4, 10.19], "O72": [4.91, 4.48, 8.81], "O73": [3.83, 6.16, 0.27], "O74": [8.26, 1.65, 6.8], "O75": [1.89, 3.52, 8.45], "O76": [9.44, 9.06, 1.13], "O77": [2.25, 6.23, 8.94], "O78": [1.17, 10.76, 7.96], "O79": [8.04, 6.51, 7.5], "O80": [5.61, 10.26, 0.19], "O81": [6.89, 3.91, 1.23], "O82": [6.0, 4.2, 4.88], "O83": [10.73, 0.31, 5.83], "O84": [6.07, 6.02, 2.65], "O85": [2.76, 8.61, 7.89], "O86": [4.41, 9.47, 5.24], "O87": [7.09, 8.33, 1.95], "O88": [8.47, 6.82, 4.56], "O89": [7.97, 8.31, 9.63], "Zr90": [5.14, 0.71, 9.17], "Zr91": [10.55, 0.92, 3.88], "Zr92": [4.37, 0.57, 5.95], "Zr93": [3.9, 10.02, 1.46], "Zr94": [7.96, 10.5, 6.7], "Zr95": [8.28, 1.89, 8.83], "Zr96": [4.37, 5.26, 5.45], "Zr97": [0.68, 9.19, 1.63], "Zr98": [0.15, 9.37, 6.51], "Zr99": [9.99, 8.29, 9.5], "Zr100": [1.05, 3.66, 2.59], "Zr101": [7.61, 10.09, 0.36], "Zr102": [0.35, 3.29, 9.92], "Zr103": [8.88, 8.44, 3.13], "Zr104": [4.71, 8.46, 6.99], "Zr105": [7.42, 2.65, 5.23], "Zr106": [8.27, 2.4, 1.75], "Zr107": [3.98, 5.94, 2.19], "Zr108": [5.53, 8.5, 3.76], "Zr109": [1.43, 6.46, 4.34], "Ge110": [4.09, 6.06, 8.89]}}, "gap_in_hse06_ev": 4.98, "gap_in_r2scan_ev": 3.8, "levels": [{"charges": "+1/0", "above_valence_edge_in_hse06_ev": 4.7, "below_conduction_edge_in_hse06_ev": 0.27, "above_valence_edge_in_r2scan_ev": 3.77}, {"charges": "0/−1", "above_valence_edge_in_hse06_ev": 3.1, "below_conduction_edge_in_hse06_ev": 1.88, "above_valence_edge_in_r2scan_ev": 2.28}, {"charges": "+1/−1", "above_valence_edge_in_hse06_ev": 3.9, "below_conduction_edge_in_hse06_ev": 1.08, "above_valence_edge_in_r2scan_ev": 3.02}], "vertical_levels": [{"from_charge": "0", "to_charge": "+1", "above_valence_edge_in_hse06_ev": 2.46, "below_conduction_edge_in_hse06_ev": 2.52}, {"from_charge": "−1", "to_charge": "0", "above_valence_edge_in_hse06_ev": 1.47, "below_conduction_edge_in_hse06_ev": 3.5}], "u_by_charge_in_hse06_ev": {"0": -1.61}, "states_in_hse06": [{"charge": "+1", "unpaired_electrons": 0, "lowest_of_the_charges_tried_at_fermi_levels": "below 3.90 eV", "formation_energy_in_r2scan_ev": 2.23, "correction_included_in_hse06_ev": 0.2, "bonds_of_the_added_Ge": "O at 1.77, O at 1.79, O at 1.82, O at 1.84, O at 1.97 Å", "unpaired_electrons_tried_in_either_method": [0], "starts": {"HSE06": 1, "r²SCAN": 9}, "largest_force_ev_per_angstrom": 0.025, "relaxed_positions_of_atoms_that_moved_over_0.15_angstrom": {"O23": [5.96, 7.33, 5.4], "Zr96": [4.22, 5.07, 5.35]}}, {"charge": "0", "unpaired_electrons": 1, "carriers": "on or beside the defect", "formation_energy_in_r2scan_ev": 5.99, "bonds_of_the_added_Ge": "O at 1.83, O at 1.85, O at 1.87, O at 1.98 Å", "atoms_with_most_spin": [{"atom": "Ge110", "spin": 0.39}, {"atom": "O72", "spin": 0.17, "from_the_added_atom_angstrom": 1.9, "bonds": "Al at 1.84, Ge at 1.85, Al at 1.91 Å"}, {"atom": "O77", "spin": 0.14, "from_the_added_atom_angstrom": 2.0, "bonds": "Al at 1.78, Al at 1.84, Ge at 1.98 Å"}], "other_minima": [{"uncorrected_energy_over_this_in_hse06_ev": -0.48, "unpaired_electrons": 1, "carriers": "some trapped elsewhere in the film"}], "unpaired_electrons_tried_in_either_method": [1], "starts": {"HSE06": 2, "r²SCAN": 11}, "largest_force_ev_per_angstrom": 0.022, "relaxed_positions_of_atoms_that_moved_over_0.15_angstrom": {"O36": [5.3, 7.23, 8.57], "O43": [3.58, 6.7, 6.62], "O72": [5.03, 4.28, 9.0], "Ge110": [4.07, 5.85, 8.85]}}, {"charge": "−1", "unpaired_electrons": 0, "carriers": "on or beside the defect", "lowest_of_the_charges_tried_at_fermi_levels": "above 3.90 eV", "formation_energy_in_r2scan_ev": 8.27, "correction_included_in_hse06_ev": -0.05, "bonds_of_the_added_Ge": "O at 1.86, O at 1.88, O at 1.94 Å", "other_minima": [{"uncorrected_energy_over_this_in_hse06_ev": 0.8, "unpaired_electrons": 2, "carriers": "some trapped elsewhere in the film"}], "unpaired_electrons_tried_in_either_method": [0, 2], "starts": {"HSE06": 2, "r²SCAN": 22}, "largest_force_ev_per_angstrom": 0.026, "relaxed_positions_of_atoms_that_moved_over_0.15_angstrom": {"Al5": [1.89, 6.95, 0.36], "Al7": [2.49, 2.93, 5.26], "Al8": [10.59, 6.13, 2.03], "Al10": [0.84, 1.54, 6.9], "Al11": [2.11, 9.93, 8.9], "Al13": [1.84, 7.31, 7.32], "Al14": [0.93, 4.48, 7.31], "Al15": [6.61, 4.0, 9.93], "Al16": [10.67, 0.19, 9.08], "Al17": [2.53, 1.43, 0.34], "O20": [10.37, 9.86, 3.85], "O21": [1.11, 5.93, 6.34], "O25": [1.47, 2.26, 3.84], "O26": [4.49, 3.94, 2.4], "O28": [9.01, 8.77, 5.72], "O29": [0.17, 8.13, 7.47], "O31": [8.55, 1.3, 3.96], "O32": [1.49, 8.33, 5.38], "O33": [4.58, 8.07, 2.05], "O36": [5.42, 7.2, 8.57], "O37": [1.88, 5.95, 2.11], "O38": [0.5, 9.58, 9.82], "O40": [3.67, 6.79, 3.95], "O42": [9.21, 2.71, 10.45], "O43": [3.49, 6.87, 6.47], "O44": [0.12, 7.3, 0.67], "O45": [8.87, 6.39, 2.23], "O46": [2.32, 8.59, 1.07], "O49": [1.18, 11.05, 2.21], "O50": [0.93, 1.21, 10.11], "O52": [3.18, 10.69, 10.06], "O53": [3.67, 2.02, 9.49], "O55": [3.59, 3.98, 6.53], "O56": [3.79, 1.08, 1.61], "O60": [2.59, 1.48, 6.45], "O61": [0.87, 3.19, 6.16], "O65": [1.93, 3.03, 0.96], "O66": [2.56, 4.58, 4.31], "O68": [0.14, 7.59, 3.14], "O69": [9.54, 10.4, 7.58], "O70": [7.07, 0.11, 8.36], "O71": [9.11, 0.15, 9.99], "O72": [5.01, 4.31, 9.14], "O73": [3.57, 6.3, 0.21], "O75": [1.91, 3.72, 8.59], "O76": [9.43, 9.27, 1.55], "O77": [1.35, 6.77, 9.09], "O78": [1.14, 10.85, 7.75], "O80": [5.7, 10.1, 0.12], "O83": [10.99, 0.6, 5.6], "O85": [2.84, 8.62, 8.05], "O88": [8.39, 6.71, 4.66], "O89": [8.33, 8.21, 9.63], "Zr91": [10.8, 0.93, 3.62], "Zr93": [4.09, 9.92, 1.32], "Zr94": [7.82, 10.52, 6.57], "Zr97": [0.53, 9.27, 1.81], "Zr98": [-0.01, 9.6, 6.01], "Zr99": [10.39, 7.87, 9.31], "Zr100": [1.14, 3.79, 2.59], "Zr101": [7.79, 9.91, 0.46], "Zr103": [8.89, 8.39, 3.45], "Zr109": [1.54, 6.58, 4.41], "Ge110": [4.03, 5.87, 8.86]}}]}